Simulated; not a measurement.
{"formula": "TaF5", "space_group": "Pnma", "property": "lattice thermal conductivity", "of": {"temperature_K": 300}, "method": {"name": "the phonons' Boltzmann equation with three-phonon, four-phonon and isotope scattering, and wave-like tunnelling between branches, on forces from r²SCAN+rVV10", "program": "The DFT code, phono3py 4.13 and FourPhonon 1.3, with our own scripts for the force constants", "known_error": "In our tests near 300 K, some in PBEsol, crystals that were too anharmonic for this method or had imaginary modes came out at 0.3 to 4 times the measured value."}, "notes": ["An element's sites are numbered in the order in which the structure lists them.", "Wavevectors q are in the reciprocal axes of the conventional cell.", "The values leave out spin–orbit coupling.", "The remaining notes are on the crystal's structure and ground state.", "The gap of a halide in r²SCAN+rVV10 is typically 25 to 35% too narrow, by our tests."], "caution": "Some of these results are doubtful; see the notes after them.", "values": {"conductivity_W_per_m_K": null}, "structure": {"cell": {"a": 13.38, "b": 5.622, "c": 4.806}, "sites": [["Ta", "4c", 0.0943, 0.25, 0.1776], ["F", "4a", 0, 0, 0], ["F", "4c", 0.1461, 0.25, 0.8172], ["F", "4c", 0.493, 0.25, 0.0552], ["F", "8d", 0.1717, 0.0058, 0.308]], "relaxed_in": "r²SCAN+rVV10", "starting_structure": "a guess, made by putting other elements into another crystal's structure, and relaxing or resizing it with learned potentials"}, "ground_state": {"method": "r²SCAN+rVV10", "program": "dft", "energy_above_hull_meV_per_atom": 16, "magnetic_order": "none"}, "notes_on_the_results": {"notes": ["The conductivity isn't settled, since at 300 K the calculated widths of its phonons are on average 18.3% of their frequencies, counting none as over 100%, and we trust this perturbation theory only up to 8%. Without four-phonon scattering, whose calculated rates are unsure once they are so high, the mean width would be 8.0%. The fitted force constants give no imaginary phonon.", "Much of the heat would pass by tunnelling between modes, which this method overestimates in a crystal of weakly bound layers, chains or molecules. The solution itself came to 0.62 W/(m K), as a mean over directions. That and the figures below may be far off, and count as no values. In our tests, crystals that were too anharmonic mostly came out at 0.4 to 0.9 times their measured conductivities, but CuI at 4 times. The force constants were fitted to the forces in 58 randomly displaced supercells, with Born charges found by perturbation theory with r²SCAN.", "By direction, the solution came to 0.44 W/(m K) along a, 0.77 along b and 0.65 along c. The lowest isn't settled, since much of it is tunnelling between modes, which this method overestimates across weakly bound layers or chains. The middle principal value, 0.65, may be too high, since 63% of it is tunnelling between modes, which this method overestimates across weakly bound chains or molecules.", "The heat capacity is 2.22 MJ/(m³ K). In displacements as large as classical thermal motion's, the cubic forces are 17% of the harmonic ones. The strongest bonds set that figure, which says little of a loosely held atom. Over all the modes, most of which carry little heat, the phonons' widths are on average 18.3% of their frequencies, and would be 8.0% without four-phonon scattering. Four-phonon collisions make 46% of the scattering of those that carry the heat.", "Half of the heat is carried by phonons below 39 cm⁻¹, and nine tenths below 506, in a spectrum that reaches 757 and whose widest gap runs from 332 to 472. Half is carried by free paths of over 0.78 nm, in modes that hold 4.1% of the heat capacity. Half is carried by phonons that are faster than 1.3 km/s, and half by those that live longer than 0.65 ps. These medians follow whichever modes still carry the heat, so more scattering can raise them.", "By frequency, in steps of 100 cm⁻¹ from zero, the shares of the heat are 63, 12, 10, 1, 3, 4 and 5%, with 3% above 700. By branch, counted from the lowest at each wavevector, the first 6 carry 11, 10, 12, 8, 9 and 3%, and the other 66 together 46%.", "These are the 8 modes with the largest shares of the heat on this mesh of 243 wavevectors, each with its number of equivalent wavevectors, its frequency, speed and lifetime, and their joint share: branch 5 at q = (1/3, 1/9, 1/9), ×8, 28 cm⁻¹, 2.0 km/s, 2.4 ps, 2.3%; branch 4 at q = (0, 1/9, 0), ×2, 19 cm⁻¹, 2.6 km/s, 4.8 ps, 2.1%; branch 3 at q = (0, 0, 1/9), ×2, 18 cm⁻¹, 2.2 km/s, 4.5 ps, 1.8%; branch 2 at q = (0, 1/9, 0), ×2, 10 cm⁻¹, 1.6 km/s, 11 ps, 1.8%; branch 5 at q = (1/3, 0, 0), ×2, 19 cm⁻¹, 2.1 km/s, 4.0 ps, 1.6%; branch 1 at q = (1/3, 1/9, 0), ×4, 10 cm⁻¹, 1.4 km/s, 5.5 ps, 1.6%; branch 3 at q = (1/3, 1/9, 1/9), ×8, 20 cm⁻¹, 1.4 km/s, 3.0 ps, 1.5%; branch 5 at q = (1/3, 1/9, 0), ×4, 25 cm⁻¹, 2.0 km/s, 2.4 ps, 1.4%. The modes nearest Γ also stand for the longer waves that the mesh misses, so their shares, and those of the lowest frequencies, depend on the mesh. The four-phonon rates are sampled at random, so the lifetime and share of a mode that is scattered mostly that way can be far off.", "It would be 51% higher without four-phonon scattering, the same with one isotope of each element, and the same by relaxation times, which treat every collision as resisting the flow. Tunnelling between modes gives 64% of it, or 0.40 W/(m K), which is left out of the shares of the heat above. Our own correction for the longest sound waves, which phono3py's mesh samples poorly, gives 3% of the conductivity. In grains of 100 nm, whose walls scatter every phonon, it is 0.61 W/(m K), or 98% as much. That includes 0.40 W/(m K) of tunnelling, which was calculated again with the walls' scattering added to the modes' widths. Of the heat in those grains, tunnelling aside, half is carried below 41 cm⁻¹ and nine tenths below 508, and the lowest three branches carry 32%. Tunnelling isn't calculated again for the mean values without four-phonon scattering and with one isotope of each element, but is held at 0.40 W/(m K).", "By the fitted force constants, the lowest optical mode at Γ is 6 cm⁻¹, moving the atoms mostly along c, with 66% of its kinetic energy on Ta and 34% on F (13% on F4); and the lowest mode of the waves that double the cell, at q = (1/2, 0, 0), is 5 cm⁻¹, moving the atoms mostly along c, with 66% of its kinetic energy on Ta and 34% on F (13% on F4). Under 40 cm⁻¹ the fit can be off by tens of cm⁻¹, and can hide a weak instability. A mode can be low because its atoms are heavy, so these shares needn't show which atom is held most loosely.", "At 300 K its phonons are strongly damped. Heat then also shifts their frequencies, which is left out, and can change the value by a third or more.", "In its harmonic spectrum, by frozen waves, a mode at Γ or on the zone's boundary is too soft, beside the calculation's noise, to be sure of its frequency or that it's real.", "The remaining notes are on the crystal's structure and ground state.", "The crystal's relaxation began in space group P2_12_12_1 with 24 atoms in the primitive cell, and ended within 0.03 Å of the higher symmetry of space group Pnma.", "The crystal lies 16 meV per atom above another structure of this formula, a measured one (COD 1528377) in space group C2/m."]}, "run_times": {"this_property": ["Drawing of randomly displaced supercells: 2 s on 4 vCPUs (AMD EPYC).", "r²SCAN+rVV10 single point, 62 runs: from 5 s (72 atoms, 4 k-points) to 41 s (120 atoms, 6 k-points) on 16 vCPUs, summing to 14 min.", "r²SCAN DFPT permittivity and Born charges with their ground state (24 atoms, 24 k-points, further k-points of its own for the field's response): 14 s on 16 vCPUs (Intel Xeon).", "phono3py and FourPhonon, phonon Boltzmann transport with three-phonon scattering and randomly sampled four-phonon processes, after a fit of force constants to given forces (24 atoms, 243 three-phonon q-points): 5.0 min on 16 vCPUs (AMD EPYC).", "Together these used 5.2 vCPU-hours."]}}